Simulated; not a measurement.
{"formula": "Mg2Rh5AlB2", "space_group": "P4/mbm", "property": "vacancy", "of": {"defect": "Al vacancy", "charge": 0}, "method": {"name": "r²SCAN supercell, relaxed in a fixed cell", "program": "dft", "known_error": "In 25 pure metals the vacancy's energy was 0.3 eV from the measured one on average and up to 1.1 eV off; no alloy or metallic compound was checked, and of magnetic compounds only two oxides, whose O vacancies were 0.3 and 0.9 eV too high."}, "notes": ["It is in a supercell of 80 atoms that repeats every 11.0 Å.", "In the compound the chemical potential of Al is at most its element's, and wherever it is lower, the vacancy costs less by as much."], "values": {"formation_energy_with_its_atom_put_in_its_element_eV": 3.69, "the_same_with_no_atom_moved_eV": 3.86, "element_as": "fcc Al (space group Fm-3m)", "change_of_net_moment_muB": 0.0}, "structure": {"cell": {"a": 9.324, "c": 2.907}, "sites": [["Mg", "4g", 0.1762, 0.6762, 0], ["Rh", "2c", 0, 0.5, 0.5], ["Rh", "8j", 0.0708, 0.2149, 0.5], ["Al", "2a", 0, 0, 0], ["B", "4g", 0.3739, 0.8739, 0]], "relaxed_in": "r²SCAN", "starting_structure": "a calculated one from the Materials Cloud three-dimensional crystals database, as copied in the data set Massive Atomic Diversity"}, "ground_state": {"method": "r²SCAN", "program": "dft", "energy_above_hull_meV_per_atom": 0, "magnetic_order": "none"}, "notes_on_the_results": {"notes": ["Relaxing moves the nearest atoms: 8 Rh by 0.03 Å inwards; 2 Al by under 0.01 Å.", "A learned potential (PET-OMat) gave DFT its first guess, and found no other low minimum by pushing the atoms around this vacancy."]}, "run_times": {"this_property": ["The learned potential PET-OMat, relaxations of a supercell with a vacancy (79 atoms, 1 defect position): 33 s on 16 vCPUs (AMD EPYC).", "r²SCAN relaxation in a fixed cell, 2 runs (3×3×3 k-mesh): 25 s (79 atoms, 3 steps) and 30 s (80 atoms, 4 steps) on 16 vCPUs (AMD EPYC).", "r²SCAN single point, 5 runs: from 18 s (20 atoms, 768 k-points) to 86 s (79 atoms, 192 k-points) on 16 vCPUs (AMD EPYC), summing to 3.6 min.", "r²SCAN single point (20 atoms, 108 k-points): 12 s on 4 vCPUs (AMD EPYC).", "Together these used 83 vCPU-minutes.", "Its runs, timed or not, include those on the perfect crystal, but not any shared ones behind its element's energy."]}}